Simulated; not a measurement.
{"formula": "Sr2NiAuIn4", "space_group": "Amm2", "property": "electric field gradients and quadrupole couplings", "method": {"name": "r²SCAN", "program": "our DFT code", "known_error": "These runs use's own PAW data, which differ from the ground state's."}, "notes": ["The gradients are for atoms at rest. Vzz is the tensor's principal value of largest size. A coupling is the size of eQVzz/h, for the isotope's tabulated quadrupole moment Q (Stone, IAEA, INDC(NDS)-0833, 2021). A site's number counts its element's sites in the structure's order.", "Spin–orbit coupling is left out, which can move the gradients at and beside Au and In. In our tests it moved some heavy elements' by next to nothing, and Bi's in Bi₂Se₃ by over half."], "caution": "Some of these results are doubtful; see the notes after them.", "structure": {"cell": {"a": 7.842, "b": 4.452, "c": 11.377}, "sites": [["Sr", "2a", 0, 0, 0], ["Sr", "2b", 0.5, 0, 0.1119], ["Ni", "2a", 0, 0, 0.2744], ["Au", "2b", 0.5, 0, 0.8311], ["In", "4c", 0.1852, 0, 0.7092], ["In", "4c", 0.2901, 0, 0.3968]], "relaxed_in": "r²SCAN", "starting_structure": "a calculated one from the Open Quantum Materials Database"}, "values": {"sites": {"Sr1": {"Vzz_1e21_V_per_m2": 5.46, "asymmetry": 0.73, "isotope": "87Sr", "quadrupole_coupling_size_MHz": 40.3, "highest_NQR_line_MHz": 6.41}, "Sr2": {"Vzz_1e21_V_per_m2": 4.6, "asymmetry": 0.85, "isotope": "87Sr", "quadrupole_coupling_size_MHz": 33.9, "highest_NQR_line_MHz": 5.3}, "Ni": {"Vzz_1e21_V_per_m2": -2.07, "asymmetry": 0.54, "isotope": "61Ni", "quadrupole_coupling_size_MHz": 8.11, "highest_NQR_line_MHz": 4.25}, "Au": {"Vzz_1e21_V_per_m2": 9.1, "asymmetry": 0.61, "Vzz_axis": "along c", "isotope": "197Au", "quadrupole_coupling_size_MHz": 120, "highest_NQR_line_MHz": 63.8}, "In1": {"Vzz_1e21_V_per_m2": 11.0, "asymmetry": 0.13, "isotope": "115In", "quadrupole_coupling_size_MHz": 205, "highest_NQR_line_MHz": 34.1}, "In2": {"Vzz_1e21_V_per_m2": -7.21, "asymmetry": 0.96, "isotope": "115In", "quadrupole_coupling_size_MHz": 135, "highest_NQR_line_MHz": 20.6}}}, "ground_state": {"method": "r²SCAN", "program": "our DFT code", "energy_above_hull_meV_per_atom": 52, "magnetic_order": "none"}, "notes_on_the_results": {"notes": ["By Löwdin's projections in our DFT code, Au's d orbitals hold 9.61 electrons, and dxy + dx²−y² − (dxz + dyz)/2 − dz² is −0.03, with z along the axis of Vzz. These counts move charge from anions to cations, so they compare only between sites with like neighbours, and to about 0.03 electron. A positive imbalance makes Vzz more positive, but uneven p orbitals, which aren't counted, often outweigh it.", "The gradient at Au is less sure than the known error says. Those of linear gold(I) were 11 to 38% too small, and those of square-planar gold(III) up to 1.9 mm/s off, most of all where the measured one is near zero.", "The gradient at Ni is less sure than the known error says. In our repeats of gradients over 0.3 × 10²¹ V/m² that passed our other checks, our DFT code's and VASP's sizes differed by over a quarter at 17 of 48 sites of Ni, against 4% of the sites of most other elements.", "At Sr1, Sr2, Ni, In1 and In2, a coarser mesh of k-points may change the gradient by up to a quarter, or by 0.04 × 10²¹ V/m² where it is small.", "Where the asymmetry is near 1, Vzz's sign and axis say little."]}, "run_times": {"this_property": ["Our DFT code, r²SCAN single point with electric field gradients (8 atoms, 2,160 k-points): 1.7 min on 4 vCPUs (Intel Xeon).", "Our DFT code, r²SCAN single point with electric field gradients on a coarser k-mesh as a check (8 atoms, 960 k-points): 2.1 min on 4 vCPUs (Intel Xeon).", "Our DFT code, r²SCAN single point (8 atoms, 540 k-points): 69 s on 4 vCPUs (AMD EPYC).", "Together these used 20 vCPU-minutes."]}}